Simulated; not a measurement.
{"formula": "CsAlPo2", "space_group": "C2/c", "property": "orbital make-up of the electronic states", "method": {"name": "r²SCAN+rVV10, with Löwdin's projections of the states", "program": "our DFT code", "known_error": "In our tests on 61 crystals, our DFT code and VASP agreed within 0.05 eV on a centre and 1 point on a share nine times in ten, but another choice of orbitals often changes a share by 10 to 60% of itself, and typically moves a centre by 0.1 eV, or by 0.3 for an early metal's d and 0.7 for a metal's p."}, "notes": ["Our DFT code projects the states on free atoms' orbitals, made orthogonal by Löwdin's method, and our own script averages over energy, so counts and shares are approximate.", "A shell's centre is the mean energy of the middle 80% of its filled states, over all its element's atoms, and its marks are the means around their 10% and 90% points. Its count includes its share of the bonds, so a formally empty shell has one too.", "Energies are from the valence-band top, and states are counted down to −17 eV. A shell may have gaps between its marks, so its centre is a mean and needn't be a level. Weight in a distant band can pull a mark far out, and the centre too.", "The shares of the highest filled and the lowest empty state are means over any states that are degenerate with them. Those within 0.3 eV can differ, since a flatter band nearby can outweigh that state.", "The empty d shell of Cs isn't projected on, so the other atoms' shares take in part of that weight.", "These states are calculated without spin–orbit coupling, which would split Cs 5p and Po 6p.", "The remaining notes are on the crystal's structure and ground state.", "Nearly all the compounds of Po from which the hull is built are copies of like elements' compounds, so a missing competing phase is likelier than usual.", "Without spin–orbit coupling, the gap in r²SCAN+rVV10 of a compound of Pb, Bi or Po can be far wider than the real one, as it is in PbTe and Bi₂Te₃.", "With spin–orbit coupling a gap in r²SCAN+rVV10 is usually too narrow, so it needn't be nearer the real one than the gap without."], "caution": "Some of these results are doubtful; see the notes after them.", "values": {"filled_shells": {"Cs 5p": {"electrons_per_atom": 6.0, "centre_eV": -8.83, "lower_mark_eV": -8.9, "upper_mark_eV": -8.7}, "Al 3p": {"electrons_per_atom": 1.8, "centre_eV": -4.3, "lower_mark_eV": -12.4, "upper_mark_eV": -1.4}, "Po 6p": {"electrons_per_atom": 4.6, "centre_eV": -1.69, "lower_mark_eV": -4.2, "upper_mark_eV": -0.4}}, "shares_within_0.3_eV_of_the_valence_band_top_percent": {"Po 6p": 96, "Al 3p": 1, "the rest": 3}, "shares_within_0.3_eV_of_the_conduction_band_bottom_percent": {"Po 6p": 29, "Al 3p": 7, "the rest": 64}, "shares_of_the_highest_filled_state_percent": {"Po 6p": 97, "Al 3p": 1, "the rest": 2}, "shares_of_the_lowest_empty_state_percent": {"Po 6p": 29, "Al 3p": 2, "the rest": 69}}, "structure": {"cell": {"a": 8.193, "b": 13.46, "c": 6.733, "beta": 115}, "sites": [["Cs", "4e", 0, 0.1308, 0.25], ["Al", "4e", 0, 0.5021, 0.25], ["Po", "8f", 0.1944, 0.3823, 0.1042]], "relaxed_in": "r²SCAN+rVV10", "starting_structure": "a guess, made by putting other elements into another crystal's structure, with its cell estimated from like compounds, by learned potentials and a fit to DFT's volumes"}, "ground_state": {"method": "r²SCAN+rVV10", "program": "our DFT code", "energy_above_hull_meV_per_atom": 0, "magnetic_order": "none"}, "notes_on_the_results": {"notes": ["The highest energy at which Cs 5p holds most of the states is −8.69 eV, and the next band begins 3.40 eV above that.", "The rest of the states lies in shells that aren't named, such as most elements' outer s, or in no orbital, as between the atoms. At the conduction-band bottom it is so large that the named shells are a poor description. Most metals' empty p shells aren't projected on, so their neighbours' counts and shares take in part of that weight."]}, "run_times": {"this_property": ["Our DFT code, r²SCAN+rVV10 single point with density of states (8 atoms, 4×4×4 k-mesh, 9×9×9 k-mesh for the density of states): 20 s on 16 vCPUs (AMD EPYC)."]}}